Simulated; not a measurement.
{"formula": "YSc3", "space_group": "Pmmn", "property": "plasma frequency and Fermi velocity", "method": {"name": "r²SCAN", "program": "The DFT code and BoltzTraP2 26.3.1", "known_error": "In our tests on 28 metals, its plasma frequencies missed the measured ones by 13% in the median and were mostly too high, most of all in the magnets Fe and FeSn, at 1.7 and 2.6 times the measured."}, "notes": ["BoltzTraP2 interpolated the bands from 164 irreducible k-points. The sums over the Fermi surface are at 300 K, without spin–orbit coupling. The plasma frequency is Drude's, unscreened. All electrons are taken to have one mean free path λ, which isn't calculated. Correlations that make electrons heavier are left out.", "These are the figures of the magnetic order that is given, and can change much with that order.", "The remaining notes are on the crystal's structure and ground state.", "r²SCAN can give a metal moments that are too large, or that the real one lacks, and can choose the wrong order."], "structure": {"origin_choice": 2, "cell": {"a": 5.459, "b": 6.76, "c": 5.867}, "sites": [["Y", "2a", 0.25, 0.25, 0.1609], ["Sc", "2b", 0.25, 0.75, 0.1815], ["Sc", "4e", 0.25, 0.0018, 0.662]], "relaxed_in": "r²SCAN", "starting_structure": "a calculated one from the Alexandria database"}, "values": {"plasma_frequency_eV": 2.64, "rms_fermi_velocity_1e5_m_per_s": 2.91, "resistivity_times_mean_free_path_1e-16_ohm_m2": 21.6, "lowest_plasma_frequency_eV": 2.14, "highest_plasma_frequency_eV": 3.31, "resistivity_times_mean_free_path_along_best_axis_1e-16_ohm_m2": 13.8, "resistivity_times_mean_free_path_along_worst_axis_1e-16_ohm_m2": 31.5, "spin_polarisation_of_current_percent": -2}, "ground_state": {"method": "r²SCAN", "program": "dft", "energy_above_hull_meV_per_atom": 26, "magnetic_order": "ferromagnetic"}, "notes_on_the_results": {"notes": ["The plasma frequency is 3.31 eV along a, 2.31 along b and 2.14 along c, with a root mean square of 2.64.", "The resistivity times λ is 13.8 × 10⁻¹⁶ Ω m² along a, 28.5 along b and 31.5 along c, with a harmonic mean of 21.6.", "The mean plasma frequency is 1.85 eV for the majority spin and 1.88 eV for the minority spin, which add in squares. In these sums the two spins have 0.38 and 0.48 states per eV and atom, with root-mean-square velocities of 3.06 and 2.78 × 10⁵ m/s. With one relaxation time, the current's spin polarisation is 2%, in favour of the minority spin."]}, "run_times": {"this_property": ["r²SCAN single point with band energies, 3 runs (8 atoms, 432 k-points, spin-polarised): from 17 s (bands at 75 k-points) to 40 s (bands at 320 k-points) on 16 vCPUs, summing to 94 s.", "BoltzTraP2, band interpolation and Boltzmann transport, 2 runs (8 atoms, 21 bands): 4 s (75 irreducible k-points) and 4 s (164 irreducible k-points) on 4 vCPUs (AMD EPYC).", "Together these used 26 vCPU-minutes."]}}